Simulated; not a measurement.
{"formula": "Ag2Sc2ZrS6", "space_group": "P-31m", "property": "relaxed structure and formation energy", "method": {"name": "r²SCAN", "program": "dft", "known_error": "On compounds other than oxides and halides in our tests, it missed measured formation enthalpies by 0.06 eV per atom and volumes by 1.6% on average. Its competing phases and elements may have used any of our builds. Put on one zero, their energies agreed within 0.13 meV per atom in nine of ten, but about one magnetic run in fifty ended in another state."}, "notes": ["A learned potential took the relaxation's first steps, and DFT finished it. No distortion of lower symmetry was looked for, except any that an order of spins or orbitals brings, so the crystal may be unstable against one.", "The hull is built from a list of measured and predicted phases of these elements, in the same method. Most of those were relaxed by a learned potential and then loosely by DFT, which in a few left the potential's cell as it was.", "In our tests the cohesive energies of 22 transition metals missed by 0.4 eV per atom on average, and a compound carries its elements' errors in proportion.", "Our list of phases has no other structure of this formula, so none was compared.", "r²SCAN puts Cu's and Ag's filled d levels too high, so such a compound's gap is typically 0.6 to 1.1 eV too narrow, and can close."], "structure": {"cell": {"a": 6.403, "c": 6.392}, "sites": [["Ag", "2c", "1/3", "2/3", 0], ["Sc", "2d", "1/3", "2/3", 0.5], ["Zr", "1b", 0, 0, 0.5], ["S", "6k", 0.3311, 0, 0.2726]], "relaxed_in": "r²SCAN", "before_relaxation": {"source": "a calculated one from the Alexandria database", "space_group": "P-31m", "cell": {"a": 6.415, "c": 6.428}, "sites": [["Ag", "2c", "1/3", "2/3", 0], ["Sc", "2d", "1/3", "2/3", 0.5], ["Zr", "1b", 0, 0, 0.5], ["S", "6k", 0.3313, 0, 0.2725]]}}, "values": {"formation_energy_eV_per_atom": -1.53, "energy_above_hull_meV_per_atom": 19, "cohesive_energy_eV_per_atom": 4.91, "band_gap_eV": 1.15, "gap_is_direct": false, "least_direct_gap_eV": 1.48, "density_g_per_cm3": 4.31, "volume_Å3_per_atom": 20.63, "magnetic_order": "none", "dimensions_of_bonding": 3, "is_polar": false, "nearest_neighbours_Å": {"Zr–S": 2.57, "Sc–S": 2.59, "Ag–S": 2.76}, "neighbours": {"Ag": "6 S at 2.76 Å and 2 Sc at 3.20 Å [AgS₆ octahedron, angles 84 to 96°]", "Sc": "6 S at 2.59 Å and 2 Ag at 3.20 Å [ScS₆ octahedron]", "Zr": "6 S at 2.57 Å [ZrS₆ octahedron]", "S": "1 Zr at 2.57 Å, 2 Sc at 2.59 Å and 2 Ag at 2.76 Å"}, "shortest_distances_of_other_pairs_Å": {"Ag–Ag": 3.7, "Sc–Sc": 3.7, "Sc–Zr": 3.7}, "lowest_mixture_of_other_formulas": [{"formula": "AgScZrS4", "space_group": "Imma", "share_of_atoms": 0.636, "formation_energy_eV_per_atom": -1.62, "structure_is_from": "Alexandria"}, {"formula": "AgScS2", "space_group": "R3m", "share_of_atoms": 0.364, "formation_energy_eV_per_atom": -1.428, "structure_is_from": "the Materials Project"}], "energy_above_that_mixture_meV_per_atom": 19}, "notes_on_the_results": {"notes": ["Through its 6 S, Ag shares faces with 2 Sc, edges with 3 Ag, and corners with 6 Sc and 6 Zr. Through its 6 S, Sc shares faces with 2 Ag, edges with 3 Sc and 3 Zr, and corners with 6 Ag. Through its 6 S, Zr shares edges with 6 Sc, and corners with 12 Ag.", "The formation energy is relative to fcc Ag, hcp Sc (ferromagnetic in r²SCAN, unlike the real metal; the moments lower that metal by about 40 meV per Sc atom), ω-Zr (lower in r²SCAN than its usual form) and orthorhombic S₈.", "No moments survive from a start with parallel spins.", "The band gap is indirect, from M to L. The least direct gap lies at a point near k = (0.4, 0.19, 0.2). Here k is in the reciprocal axes of the conventional cell."]}, "run_times": {"relaxation_and_ground_state": ["The learned potential PET-MAD, first guess at the structure, which DFT may not use (11 atoms): 10 s on 4 vCPUs (Intel Xeon).", "r²SCAN single point, 2 runs (11 atoms): 11 s (192 k-points) and 16 s (4×4×4 k-mesh, spin-polarised) on 4 vCPUs (AMD EPYC).", "r²SCAN relaxation (11 atoms, 4×4×4 k-mesh, 5 steps): 8 s on 4 vCPUs (AMD EPYC).", "r²SCAN single point with band energies, 3 runs (11 atoms, 4×4×4 k-mesh): from 11 s (bands at 42 k-points) to 15 s (bands at 59 k-points) on 4 vCPUs (AMD EPYC), summing to 39 s.", "Together these used 5.6 vCPU-minutes."]}}